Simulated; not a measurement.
{"step": "cyclo[CH2CH2CH2CH2CH2]* → cyclo[CH2CH2CH2CH2CH]* + H*", "face": "CoSi₂(110)", "about": "Part of a network of reactions for the thermal atomic layer deposition of CoSi2 on itself. The slab was cut from the crystal at rev-vdW-DF2's lattice (a = 5.349 Å), and is 7.6 Å thick, with its lowest 60% of atoms held and Co and Si outermost. In rev-vdW-DF2 its surface energy is 16% above that of the lowest face that was tried, (111), at chemical potentials midway between those of the film's equilibria with its two neighbouring solids. In rev-vdW-DF2's tests of this slab with Cl, CO and an adatom, a finer k-mesh than the energies' moved an energy of adsorption by up to 0.03 eV (1.8%), a wider cell (where the site was the same) by 0.02 eV (1.3%), and more held layers by 0.03 eV (1.8%), where the percentages are of those energies' mean size.", "method": "Plane-wave PAW DFT in our DFT code. rev-vdW-DF2 made the structures and vibrations, from starts that learned potentials proposed, and r²SCAN+rVV10, optB88-vdW and RPBE are single points on those structures. optB88-vdW is close kin to rev-vdW-DF2, so their agreement shows little, and RPBE has no dispersion, so it binds large fragments too weakly. A star marks what is adsorbed. Each fragment is alone in its cell on a clean face, where a film that grows is crowded and rough. Energies are electronic, with no zero-point energy unless they say so. The slab is Co30Si60, with its lowest 54 atoms held, in a cell of 1.21 nm² by 25 Å, with a dipole correction. Its k-mesh is 2×2 shifted for structures and 3×3 shifted for energies, which are extrapolated from a Gaussian smearing of 0.2 eV. Each energy had a search for lower electronic states. rev-vdW-DF2's also tested for a magnet, and the other methods have spin only where it found one. Wavenumbers are with the slab held still, so by the reduced mass the stretch of a bond to one of its atoms is too low, by up to about half where that atom is much the lighter. Reactants and products are each at their lowest found, and apart, from runs that aren't among those timed here. Free molecules and solids were relaxed in rev-vdW-DF2 too, in cells and meshes of their own, and each method has one cutoff for them and the slab. Atoms count as bonded within 1.22 times the sum of their covalent radii plus 0.1 Å, and hollows of different stacking aren't told apart.", "search": "The learned potential PET-MAD began 18 scans and 40 guesses with the bonds half made, and refined the lowest, which it also tried at 24 other places. Another learned potential climbed from 32 copies of the lowest tops. DFT tried 3 of the lowest paths, and a lower one may exist. Moves between sites and conformers are taken to be faster than the step. One calculator jumped between all these structures, which is the likely cause of any warning on its trajectory's energy.", "known_errors": ["Against 15 barriers of small molecules on Ru, Rh, Ir and NiAl, derived from measurements (three are those of functionals that match molecular beams, one of them RPBE), the mean absolute error was 0.41 eV (46% of the mean size) in rev-vdW-DF2, 0.50 (55%) in r²SCAN+rVV10, 0.35 (39%) in optB88-vdW and 0.16 (18%) in RPBE. On average rev-vdW-DF2 put the 7 from the gas 0.56 eV (77%) too low, the 5 splittings on the surface 0.29 eV (31%) too low and the 3 recombinations 0.28 eV (22%) too high. In rev-vdW-DF2, 29 differences between them of over 0.2 eV (0.87 on average) were 58% off, and 86% had the right sign. So rev-vdW-DF2 missed our pass mark (0.2 eV and 25%, with differences under 50% off and 85% right in sign). RPBE met it. Trends between faces are barely tested. No measured case had a halogen, a precursor or a large ligand, or was on Mo or a silicide.", "A random 162 steps were searched again on PET-MAD alone, about three times as hard and from another seed. In rev-vdW-DF2 its top was over 0.1 eV lower (about 14% of a typical barrier) in 24, and that much higher in 11. Only 10 of the lower ones were converged saddles that lead to the products, and those were at most 0.5 eV lower.", "As a test of the program alone, VASP made r²SCAN+rVV10 single points on the same structures for 1099 steps of smaller fragments without spin. Its barriers differed from our DFT code's by a mean 0.004 eV (0.6% of their mean size), and by at most 0.03."], "outcome": "The top is a saddle that was converged on DFT's forces, with a negative curvature along its mode. DFT relaxations from its two sides gave the structures before and after it. Those could stop at 0.05 eV/Å, so either may be a shelf and no true minimum.", "top_above_the_reactants_eV": {"rev-vdW-DF2": 0.98, "r²SCAN+rVV10": 1.03, "optB88-vdW": 1.04, "RPBE": 1.2, "range": "0.22 eV, 21% of their mean size (0.06 eV without RPBE)"}, "top_above_the_free_molecule_eV": {"rev-vdW-DF2": 0.46, "r²SCAN+rVV10": 0.43, "optB88-vdW": 0.44, "RPBE": 1.41, "range": "0.98 eV, 143% of their mean size (0.03 eV without RPBE)", "signs": "agree"}, "reaction_energy_eV": {"rev-vdW-DF2": 0.09, "r²SCAN+rVV10": -0.03, "optB88-vdW": 0.11, "RPBE": 0.46, "range": "0.49 eV, 284% of their mean size (0.14 eV without RPBE)", "signs": "too near zero to tell"}, "rates": {"about": "By transition-state theory, at kT/h over the highest in free energy of the top and the two sides, with no tunnelling, diffusion or count of equivalent paths. Where two fragments meet, a constant is per site, and is to be multiplied by both coverages. The adsorbate's atoms vibrate harmonically on a rigid slab, with imaginary modes and those under 50 cm⁻¹ raised to that, which understates the entropy of what is loosely bound.", "°C": [200, 300, 400], "forward": {"rev-vdW-DF2_zero_point_change_to_the_top_eV": -0.12, "rev-vdW-DF2_prefactor_over_the_top_at_300_°C_per_s": "8.4e+11", "log10_rate_constant_per_s": {"rev-vdW-DF2": [2.8, 4.4, 5.6], "r²SCAN+rVV10": [2.2, 3.9, 5.2], "optB88-vdW": [2.1, 3.9, 5.1], "RPBE": [0.5, 2.5, 3.9], "range": [2.3, 1.9, 1.7], "range_without_RPBE": [0.7, 0.5, 0.5]}}, "backward": {"rev-vdW-DF2_zero_point_change_to_the_top_eV": -0.01, "rev-vdW-DF2_prefactor_over_the_top_at_300_°C_per_s": "3.2e+13", "log10_rate_constant_per_s": {"rev-vdW-DF2": [4.1, 5.8, 7.0], "r²SCAN+rVV10": [2.3, 4.3, 5.7], "optB88-vdW": [3.6, 5.4, 6.7], "RPBE": [5.7, 7.1, 8.1], "range": [3.4, 2.8, 2.4], "range_without_RPBE": [1.8, 1.5, 1.3]}}, "from_the_gas": {"about": "Of an ideal gas that is trapped at every collision, and then either leaves or takes this step, on 15 sites a nm².", "collisions_per_site_and_s_at_10_Pa": [9600.0, 8800.0, 8100.0], "log10_chance_per_collision": {"rev-vdW-DF2": [-7.9, -7.1, -6.5], "r²SCAN+rVV10": [-7.6, -6.9, -6.3], "optB88-vdW": [-7.7, -7.0, -6.4], "RPBE": [-18.0, -15.5, -13.7], "range": [10.4, 8.6, 7.4], "range_without_RPBE": [0.3, 0.2, 0.2]}}}, "in_rev-vdW-DF2": {"apart": {"cyclo[CH2CH2CH2CH2CH2]*": "no bond to the slab", "cyclo[CH2CH2CH2CH2CH]*": "C to 1 Si", "H*": "H to 1 Co and 1 Si"}, "along_the_path": {"before": {"eV_against_the_top_on_the_structures_mesh": -0.97, "parting_C7–H9_Å": 1.13, "bonded": "no bond to the slab"}, "top": {"eV_against_the_top_on_the_structures_mesh": 0.0, "parting_C7–H9_Å": 1.76, "bonded": "C to 1 Co; H to 1 Co"}, "after": {"eV_against_the_top_on_the_structures_mesh": -0.18, "parting_C7–H9_Å": 2.41, "bonded": "C to 1 Co; H to 1 Co and 1 Si"}}, "at_the_top": {"bonds_to_the_slab_Å": {"C7–Co(s)": [2.21], "H9–Co(s)": [1.53]}, "own_bonds_Å": {"C1–C4": 1.54, "C4–C7": 1.52, "C7–C10": 1.53, "C1–C13": 1.55, "C10–C13": 1.55}, "bader_charge_e": -0.24, "bader_charges_e": {"C1": 0.03, "C4": 0.04, "C7": -0.14, "C10": 0.03, "C13": 0.02}, "work_function_eV": {"clean": 5.09, "with_it": 4.67}, "d_band_centre_of_the_bonded_atoms_when_clean_eV": -1.17, "largest_move_of_a_slab_atom_Å": 0.23, "wavenumbers_cm-1": "714i 44 52 81 105 138 216 245 393 539 601 657 750 801 867 874 883 904 982 991 1032 1042 1131 1140 1165 1186 1236 1258 1262 1292 1298 1414 1426 1437 1454 1849 2883 2904 2925 2929 2944 2965 2983 3001 3020", "structure_Å": "C1 0.00 0.00 3.48; H2 -0.70 -0.09 2.63; H3 -0.61 0.22 4.36; C4 1.03 1.10 3.18; H5 1.46 1.48 4.13; H6 0.60 1.97 2.66; C7 2.15 0.39 2.42; H8 3.09 0.95 2.39; H9 1.12 -0.41 1.24; C10 2.27 -0.94 3.16; H11 2.93 -0.79 4.03; H12 2.73 -1.75 2.56; C13 0.83 -1.30 3.63; H14 0.84 -1.66 4.67; H15 0.41 -2.11 3.02; Co(s) 1.92 0.41 0.22"}}, "notes": ["In RPBE the reactant lies above the free molecule at this structure, so that method's rates here mean little.", "No barrier was sought between the gas and its adsorbed state."], "run_times": ["a search for a fragment's poses with the learned potential PET-MAD (105 atoms): 1,424 s on 16 vCPUs (Intel Xeon).", "a search for a step's saddles with the learned potential PET-MAD (105 atoms): 974 s on 16 vCPUs (Intel Xeon).", "rev-vdW-DF2 search for a saddle and its ends in our DFT code, with the learned potential PET-MAD choosing the steps (105 atoms): 862 s on 16 vCPUs (AMD EPYC).", "rev-vdW-DF2 relaxation of a slab in our DFT code (90 atoms): 25 s on 16 vCPUs (AMD EPYC).", "rev-vdW-DF2 single point on a slab in our DFT code, with a search for lower electronic states, 3 runs (90 to 105 atoms): 59 to 470 s each on 16 vCPUs (AMD EPYC, Intel Xeon).", "r²SCAN+rVV10 single point on a slab in our DFT code, with a search for lower electronic states, 2 runs (90 to 105 atoms): 132 to 161 s each on 16 vCPUs (AMD EPYC).", "optB88-vdW single point on a slab in our DFT code, with a search for lower electronic states, 2 runs (90 to 105 atoms): 148 to 154 s each on 16 vCPUs (Intel Xeon).", "RPBE single point on a slab in our DFT code, with a search for lower electronic states, 2 runs (90 to 105 atoms): 38 to 41 s each on 16 vCPUs (AMD EPYC).", "searches for saddles and their ends with a learned potential, and not DFT (105 atoms): 25 s on one shared H100.", "rev-vdW-DF2 force constants of an adsorbate by finite differences in our DFT code, 3 runs (105 atoms): 488 to 530 s each on 16 vCPUs (AMD EPYC)."]}